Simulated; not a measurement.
{"formula": "Ba2Mo3O10", "space_group": "C2/m", "property": "effective masses", "method": {"name": "r²SCAN+U without spin–orbit coupling or phonons, as the bare bands' conductivity masses, averaged over each edge's carriers at 300 K", "program": "The DFT code and BoltzTraP2 26.3.1"}, "notes": ["A carrier's mass is the harmonic mean over directions.", "The distance to the next band is the least at one k-point, among the states within 0.1 eV of the edge.", "The masses are averaged over magnetic domains.", "The moments are held in their order, which a real crystal may have lost at 300 K. Another order, even of nearly the same energy, can halve or double a heavy mass.", "Values are capped at 50 mₑ. A heavier mass is only rough, and the interpolation's noise can make it far too light.", "These masses can depend strongly on the U, and with the same U two codes differed by a quarter in one of our tests. Real carriers in such a crystal may hop as small polarons, which are left out.", "Coordinates of k are in the reciprocal axes of the conventional cell.", "The remaining notes are on the crystal's structure and ground state.", "The gap in r²SCAN+U may be too narrow, but a U on Mo or W can also open a gap in a crystal that is really a metal.", "r²SCAN+U can choose the wrong magnetic order, or give one to a crystal that really has none.", "A U can give moments to a compound with one d electron that really has none, as it does the metal SrVO₃, and VO₂, whose ions really pair."], "caution": "Some of these results are doubtful; see the notes after them.", "values": {"electron_mass_mₑ": 4.9, "electron_masses_by_direction_mₑ": {"at 4° from c": 3.0, "along b": 5.0, "at 4° from the normal to the bc plane": 12}, "electron_density_of_states_mass_mₑ": 5.8, "effective_density_of_conduction_states_at_300_K_per_cm3": 3.5e+20, "conduction_bottom_at": "near k = (0.16, 0.47, 0.01)", "distance_to_the_next_conduction_band_of_its_spin_eV": 0.09, "hole_mass_mₑ": 2.4, "hole_masses_by_direction_mₑ": {"along b": 0.85, "along a": 12, "normal to the ab plane": "over 50"}, "hole_density_of_states_mass_mₑ": 6.1, "effective_density_of_valence_states_at_300_K_per_cm3": 3.8e+20, "valence_top_at": "near k = (0.16, 0.47, 0.01)", "distance_to_the_next_valence_band_of_its_spin_eV": 0.66}, "structure": {"cell": {"a": 18.464, "b": 6.118, "c": 7.851, "beta": 113.03}, "sites": [["Ba", "4i", 0.1088, 0, 0.7203], ["Ba", "4i", 0.2106, 0, 0.3123], ["Mo", "4g", 0, 0.2384, 0], ["Mo", "4i", 0.3161, 0, 0.9856], ["Mo", "4i", 0.4215, 0, 0.5423], ["O", "4e", 0.25, 0.25, 0], ["O", "4h", 0, 0.2992, 0.5], ["O", "4i", 0.024, 0, 0.1807], ["O", "4i", 0.2735, 0, 0.7375], ["O", "4i", 0.3681, 0, 0.2473], ["O", "4i", 0.473, 0, 0.8014], ["O", "8j", 0.1027, 0.2672, 0.0194], ["O", "8j", 0.1427, 0.2744, 0.4819]], "relaxed_in": "r²SCAN+U (U = 2.7 eV on Mo)", "starting_structure": "a calculated one from the Alexandria database"}, "ground_state": {"method": "r²SCAN+U", "program": "dft", "energy_above_hull_meV_per_atom": 90, "magnetic_order": "antiferromagnetic"}, "notes_on_the_results": {"notes": ["Holes, whose edge lies at a point near k = (0.16, 0.47, 0.01): 0.85 mₑ along b, 11.6 along a and 380 normal to the ab plane, with a harmonic mean of 2.36. Their density-of-states mass, with all bands and valleys, is 6.12 mₑ. At the edge's own wavevector, the next band of its spin lies 0.76 eV lower. Among the states within 0.1 eV of the edge, that vertical distance falls to about 0.66 eV.", "The remaining notes are on the crystal's structure and ground state.", "A U works against bonds between atoms of Mo or W, and favours moments in their place: in our tests with r²SCAN, it removed the pairs of MoO₂'s measured structure, and took the real La₂Mo₂O₇ from 9 to 67 meV per atom above the hull. Here such atoms have moments and lie near enough to bond, so those moments, the structure and any gap may be false, and the crystal may seem more stable than it is."], "on_the_method": {"known_error": "We have no test on magnets or on bands as narrow as its electrons', whose masses depend strongly on the functional and the U, and whose real carriers often hop as small polarons."}}, "run_times": {"this_property": ["r²SCAN+U single point with band energies, 6 runs (30 atoms, 96 k-points, spin-polarised): from 63 s (bands at 1 k-point) to 3.8 min (bands at 320 k-points) on 16 vCPUs (AMD EPYC), summing to 18 min.", "BoltzTraP2, band interpolation and Boltzmann transport (30 atoms, 10 bands, 607 irreducible k-points): 13 s on 4 vCPUs (AMD EPYC).", "Together these used 4.8 vCPU-hours."]}}